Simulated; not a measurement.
{"material": "Al0.67Sc0.33N with Ga on 8.33% of the cation sites, as a (0001) film at -1% biaxial strain", "wanted": "its permittivity, stiffness and piezoelectric constants", "series": ["Al0.67Sc0.33N with 4 X on cation sites, in a cell of 48 formula units, as a film at -1% strain: the element X changes", "Al0.67Sc0.33N with 4 Ga on cation sites, in a cell of 48 formula units, as a film: the strain changes", "Al0.67Sc0.33N with n Ga on cation sites, in a cell of 48 formula units, as a film at -1% strain: the number n changes"], "method": "Plane-wave PAW DFT in our DFT code, at 0 K, in a neutral periodic cell of 48 formula units, Al28Sc16Ga4N48, with a smooth cutoff centred at 570 eV (510 in HSE06). Structures were searched with the learned potential PET-MAD, and relaxed on the forces of r²SCAN+rVV10. The cations are in one fixed quasi-random arrangement. The film is a bulk cell with no surfaces, whose plane is held at this strain from the same composition's stress-free wurtzite phase (positive is tensile). Its height is free. Values in r²SCAN, PBEsol and LDA are each relaxed again in that functional, on its own lattice. Gaps are between the last filled and the first empty level on four k-points that include Γ, after a search for lower electronic states, and HSE06's are on the r²SCAN+rVV10 structures. Optical permittivities and Born charges are by perturbation theory, on k-points that our DFT code refines. The ions' harmonic response, the stiffness and the Berry phases are by finite differences on the k-point (¼, ¼, ¼).", "definitions": "Permittivities are relative and at fixed strain, stiffnesses are at fixed field, and piezoelectric constants are the proper ones. All are those of one domain, with no part from moving walls, hopping defects or a change of phase. Axis 3 is c, from a cation to the anion that it bonds along c, and the tensors are averaged about it. d33f = e33/C33 and e31f = e31 − e33·C13/C33 are a clamped film's, kt² = e33²/(e33² + ε₀·ε33·C33), and the sound speed is the longitudinal one at open circuit. Stiffnesses are the slopes of the stress in the strained state, and C13 is that of σ3. The effective polar frequency is that at which one vibration with all the Born charges' strength would give the ions' part of the permittivity. The shifts are means along axis 3, for a field or a strain along it, and linearity is tested only there. Coordinations are Hoppe's effective ones.", "known_errors": ["Mean errors of r²SCAN+rVV10 against measurements at room temperature, with marks that were set beforehand: undoped wurtzites' stiffness, 5% on 15 values (mark 10%); undoped wurtzites' piezoelectric constants, 17% on 6 values (mark 20%); undoped wurtzites' static permittivity, 8% on 5 values (mark 15%); AlScN's stiffness, 5% on 14 values (mark 10%) and 8% on 6 changes with doping (mark 50%); AlScN's piezoelectric constants e, 10% on 11 values (mark 20%) and 22% on 2 changes with doping (mark 50%); AlScN's piezoelectric constants d, 13% on 7 values (mark 30%); d33 in wurtzite alloys other than AlScN, 57% on 4 values (mark 30%), which misses; their gain in d33, 37% on 6 changes with doping (mark 50%); AlN alloys' coupling, 36% on 7 values (mark 30%) and 65% on 2 changes with doping (mark 50%), which misses; AlN alloys' sound speed, 6% on 5 values (mark 7%) and 20% on 3 changes with doping (mark 50%); AlN alloys' static permittivity, 19% on 8 values (mark 20%); wurtzites' optical permittivity, 12% on 11 values (mark 10%) and 37% on 5 changes with doping (mark 50%), which misses.", "For AlN and its alloys alone, the sizes were off by these amounts: static permittivity −35 to +15% (9 values); constants e −13 to +24% (14 values); constants d −22 to +28% (9 values); coupling −4 to +94% (7 values); stiffness −16 to +14% (19 values); optical permittivity −6 to −3% (3 values).", "Most alloys' measured values are films' or resonators', and laboratories differ by up to about half, so that error may not all be the method's. Strained films, GaN's piezoelectric constants and hosts other than AlN, GaN and ZnO weren't checked against measurements.", "Against denser k-meshes, in three alloys, the semilocal permittivities, stiffnesses and e33 moved by 0.2% at most, and the shears' e by under 2%.", "In 8 polar cells VASP, along our DFT code's patterns of shifts, differed on average by 12.6% in the ions' part of ε33, 1.2% in e33 and 0.3% in C33.", "In 12 nitride alloys, the standard deviation between two or three quasi-random arrangements was 0 to 8% in e33, 1 to 12% in d33f and 0 to 5% in ε33."], "phases": {"wurtzite": {"static_permittivity_33": {"r²SCAN+rVV10": 12.32, "r²SCAN": 12.32, "PBEsol": 13.13, "LDA": 12.95}, "static_permittivity_11": {"r²SCAN+rVV10": 9.47, "r²SCAN": 9.5, "PBEsol": 10.04, "LDA": 9.85}, "optical_permittivity_33": {"r²SCAN+rVV10": 5.27, "r²SCAN": 5.25, "PBEsol": 5.77, "LDA": 5.71}, "optical_permittivity_11": {"r²SCAN+rVV10": 5.05, "r²SCAN": 5.03, "PBEsol": 5.48, "LDA": 5.44}, "e33_C_per_m2": {"r²SCAN+rVV10": 2.09, "r²SCAN": 1.99, "PBEsol": 2.18, "LDA": 2.34}, "e31_C_per_m2": {"r²SCAN+rVV10": -0.75, "r²SCAN": -0.72, "PBEsol": -0.76, "LDA": -0.8}, "e15_C_per_m2": {"r²SCAN+rVV10": -0.32, "r²SCAN": -0.31, "PBEsol": -0.33, "LDA": -0.34}, "d33f_pm_per_V": {"r²SCAN+rVV10": 8.78, "r²SCAN": 8.25, "PBEsol": 10.04, "LDA": 10.62}, "e31f_C_per_m2": {"r²SCAN+rVV10": -1.94, "r²SCAN": -1.81, "PBEsol": -2.09, "LDA": -2.31}, "thickness_coupling_kt2_percent": {"r²SCAN+rVV10": 14.4, "r²SCAN": 13.1, "PBEsol": 15.8, "LDA": 17.8}, "C33_GPa": {"r²SCAN+rVV10": 238, "r²SCAN": 241, "PBEsol": 217, "LDA": 220}, "C11_GPa": {"r²SCAN+rVV10": 318, "r²SCAN": 317, "PBEsol": 300, "LDA": 314}, "C12_GPa": {"r²SCAN+rVV10": 158, "r²SCAN": 154, "PBEsol": 153, "LDA": 164}, "C13_GPa": {"r²SCAN+rVV10": 135, "r²SCAN": 132, "PBEsol": 133, "LDA": 142}, "C44_GPa": {"r²SCAN+rVV10": 92, "r²SCAN": 92, "PBEsol": 86, "LDA": 90}, "sound_speed_along_c_km_per_s": {"r²SCAN+rVV10": 8.73, "r²SCAN": 8.74, "PBEsol": 8.41, "LDA": 8.46}, "gap_eV": {"r²SCAN+rVV10": 3.88, "r²SCAN": 3.91, "PBEsol": 3.42, "LDA": 3.38, "HSE06": 4.8}, "lattice_constants_A": {"r²SCAN+rVV10": [3.233, 5.082], "r²SCAN": [3.236, 5.097], "PBEsol": [3.238, 5.072], "LDA": [3.215, 5.018]}, "what_explains_them_in_r²SCAN+rVV10": {"c_over_a": 1.572, "mean_u": 0.3884, "least_and_most_buckling_of_a_column_A": [0.39, 0.67], "volume_per_cation_site_A3": 23.01, "density_g_per_cm3": 3.648, "by_element": {"Al": {"coordination": 4.0, "bond_A": 1.9, "bader_charge_e": 2.49, "born_charge_11_33_e": [2.64, 2.74], "shift_against_N_pm_per_MV_per_cm": 0.24, "shift_against_N_pm_per_percent_of_strain": 0.87}, "Sc": {"coordination": 4.0, "bond_A": 2.066, "bader_charge_e": 1.88, "born_charge_11_33_e": [3.02, 3.21], "shift_against_N_pm_per_MV_per_cm": 0.4, "shift_against_N_pm_per_percent_of_strain": 2.22}, "Ga": {"coordination": 4.0, "bond_A": 1.952, "bader_charge_e": 1.63, "born_charge_11_33_e": [2.64, 2.83], "shift_against_N_pm_per_MV_per_cm": 0.31, "shift_against_N_pm_per_percent_of_strain": 0.81}, "N": {"coordination": 3.8, "bond_A": 1.944, "bader_charge_e": -2.22, "born_charge_11_33_e": [-2.76, -2.9]}}, "mean_stress_in_the_plane_GPa": -3.1, "effective_polar_frequency_11_33_per_cm": [613, 509], "ions'_part_of_the_permittivity_33": {"linear": 7.05, "between fields of ±1 MV/cm": 7.04}, "with_the_ions_clamped": {"e33_C_per_m2": -0.63, "C33_GPa": 378}, "ions'_part_of_e33_C_per_m2": {"linear": 2.71, "between strains of ±0.5%": 2.72}}}}, "changes": {"from": "Al0.67Sc0.33N with Ga on 8.33% of the cation sites, as a (0001) film at 0% biaxial strain", "the wurtzite phase's static permittivity along c": {"r²SCAN+rVV10": -0.75, "r²SCAN": -0.72, "PBEsol": -0.88, "LDA": -0.9, "methods_agree_on_the_sign": "yes"}, "the wurtzite phase's e33, in C/m²": {"r²SCAN+rVV10": -0.37, "r²SCAN": -0.36, "PBEsol": -0.41, "LDA": -0.42, "methods_agree_on_the_sign": "yes"}, "the wurtzite phase's d33 with its plane clamped, in pm/V": {"r²SCAN+rVV10": -2.85, "r²SCAN": -2.68, "PBEsol": -3.62, "LDA": -3.81, "methods_agree_on_the_sign": "yes"}, "the wurtzite phase's thickness coupling kt², in %": {"r²SCAN+rVV10": -5.4, "r²SCAN": -5.1, "PBEsol": -6.4, "LDA": -6.8, "methods_agree_on_the_sign": "yes"}, "the wurtzite phase's C33, in GPa": {"r²SCAN+rVV10": 27, "r²SCAN": 26, "PBEsol": 28, "LDA": 28, "methods_agree_on_the_sign": "yes"}}, "r²SCAN+rVV10_structure_of_the_wurtzite_phase": {"cell_A": [[9.7, 0.0, 0.0], [0.0, 11.201, 0.0], [0.0, 0.0, 10.164]], "fractional_positions": {"Al": "0.9989 0.0092 0.0000; 0.1658 0.2432 0.0020; 0.9975 0.1601 0.2508; 0.9936 0.0067 0.5032; 0.1541 0.2525 0.5005; 0.9948 0.1675 0.7518; 0.1581 0.9256 0.2562; 0.9914 0.4955 0.5088; 0.9947 0.6701 0.7447; 0.1598 0.9209 0.7498; 0.3327 0.1682 0.2608; 0.5056 0.4080 0.2592; 0.5099 0.2484 0.4982; 0.3383 0.4959 0.0090; 0.5017 0.7482 0.9978; 0.5092 0.9201 0.2581; 0.5122 0.7512 0.5051; 0.5051 0.9131 0.7450; 0.8330 0.2441 0.9994; 0.6698 0.1612 0.2581; 0.6738 0.9984 0.5031; 0.8327 0.2478 0.5032; 0.6731 0.1627 0.7460; 0.8365 0.9222 0.2576; 0.6756 0.5014 0.5042; 0.8297 0.7522 0.5068; 0.6723 0.6699 0.7485; 0.8383 0.9215 0.7460", "Sc": "0.1608 0.4103 0.2411; 0.9973 0.4966 0.9844; 0.1591 0.7553 0.0005; 0.1598 0.7540 0.4941; 0.3334 0.9976 0.0056; 0.5022 0.2521 0.0036; 0.3365 0.9995 0.4855; 0.3303 0.1638 0.7375; 0.5063 0.4163 0.7421; 0.3389 0.6721 0.2408; 0.3326 0.4953 0.4888; 0.3343 0.6696 0.7511; 0.6694 0.9992 0.9960; 0.8310 0.4110 0.2489; 0.8320 0.7559 0.9924; 0.6687 0.6696 0.2501", "Ga": "0.1635 0.4126 0.7544; 0.9937 0.6721 0.2591; 0.8308 0.4120 0.7500; 0.6612 0.4995 0.9999", "N": "0.9973 0.0016 0.1899; 0.1649 0.2301 0.1897; 0.9941 0.1672 0.4395; 0.1456 0.4126 0.4443; 0.9993 0.0062 0.6898; 0.1476 0.2515 0.6867; 0.9995 0.1716 0.9406; 0.1815 0.4065 0.9538; 0.9948 0.5129 0.1861; 0.1573 0.7630 0.2094; 0.9820 0.6574 0.4524; 0.1481 0.9294 0.4392; 0.9980 0.5027 0.7001; 0.1536 0.7580 0.7012; 0.9969 0.6673 0.9271; 0.1544 0.9292 0.9368; 0.3364 0.0007 0.2220; 0.5026 0.2433 0.2113; 0.3306 0.1856 0.4505; 0.5202 0.4110 0.4475; 0.3334 0.9832 0.6929; 0.5154 0.2402 0.6844; 0.3263 0.1687 0.9417; 0.4949 0.4242 0.9436; 0.3465 0.4885 0.2009; 0.5063 0.7688 0.1817; 0.3484 0.6763 0.4480; 0.5211 0.9100 0.4431; 0.3233 0.4957 0.6904; 0.5157 0.7529 0.6898; 0.3388 0.6599 0.9642; 0.4999 0.9037 0.9303; 0.6702 0.0010 0.2037; 0.8329 0.2335 0.1874; 0.6717 0.1621 0.4454; 0.8323 0.4119 0.4551; 0.6703 0.9988 0.6929; 0.8336 0.2446 0.6899; 0.6756 0.1703 0.9313; 0.8190 0.4043 0.9442; 0.6545 0.4933 0.1916; 0.8399 0.7646 0.1967; 0.6711 0.6657 0.4537; 0.8364 0.9171 0.4475; 0.6801 0.5110 0.6889; 0.8335 0.7561 0.6961; 0.6566 0.6633 0.9369; 0.8477 0.9286 0.9304"}}, "run_times": ["one phase's search with PET-MAD, and its r²SCAN+rVV10 relaxations in our DFT code, 2 runs (96 atoms): 180 to 212 s each on 8 vCPUs (AMD EPYC).", "one phase's r²SCAN+rVV10 relaxations in our DFT code as a clamped film, with starts and steps from PET-MAD (96 atoms): 127 s on 8 vCPUs (AMD EPYC).", "r²SCAN+rVV10 relaxations and responses to fields and strains, for 1 phase, in our DFT code (96 atoms): 496 s on 16 vCPUs (AMD EPYC).", "the phases relaxed again in r²SCAN, in our DFT code, with steps from PET-MAD (96 atoms): 57 s on 8 vCPUs (AMD EPYC).", "r²SCAN relaxations and responses to fields and strains, for 1 phase, in our DFT code (96 atoms): 614 s on 16 vCPUs (Intel Xeon).", "the phases relaxed again in PBEsol, in our DFT code, with steps from PET-MAD (96 atoms): 51 s on 8 vCPUs (AMD EPYC).", "PBEsol relaxations and responses to fields and strains, for 1 phase, in our DFT code (96 atoms): 476 s on 16 vCPUs (Intel Xeon).", "the phases relaxed again in LDA, in our DFT code, with steps from PET-MAD (96 atoms): 56 s on 8 vCPUs (AMD EPYC).", "LDA relaxations and responses to fields and strains, for 1 phase, in our DFT code (96 atoms): 192 s on 16 vCPUs (AMD EPYC).", "HSE06 single points in our DFT code, with a search for lower electronic states (96 atoms): 10 s on one H200."]}